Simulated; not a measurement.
{"formula": "Cs2CuNbSe4", "space_group": "Fddd", "property": "relaxed structure and ground state", "method": {"name": "revPBE", "program": "dft", "in_general": "The crystal is relaxed with density functional theory in a plane-wave PAW code, using revPBE, a GGA functional, with spin. DFT starts from a learned potential's guess (PET-MAD or PET-OMat) where that lies near the starting structure, and from the starting structure too where the guess goes far. A few collinear magnetic orders are tried wherever a moment survives, and the relaxation keeps the starting symmetry unless such an order lowers it. All this is at 0 K, for perfectly ordered crystals, without zero-point energy, spin–orbit coupling, a Hubbard U or long-range dispersion forces."}, "structure": {"origin_choice": 2, "cell": {"a": 5.885, "b": 15.449, "c": 27.159}, "sites": [["Cs", "16g", 0.125, 0.125, 0.4487], ["Cu", "8a", 0.125, 0.125, 0.125], ["Nb", "8b", 0.125, 0.125, 0.625], ["Se", "32h", 0.1179, 0.2843, 0.9263]], "relaxed_in": "revPBE", "starting_structure": "a measured one from the Crystallography Open Database", "before_relaxation": {"space_group": "Fddd", "origin_choice": 2, "cell": {"a": 5.804, "b": 14.486, "c": 25.418}, "sites": [["Cs", "16g", 0.125, 0.125, 0.4469], ["Cu", "8a", 0.125, 0.125, 0.125], ["Nb", "8b", 0.125, 0.125, 0.625], ["Se", "32h", 0.1181, 0.2796, 0.9292]]}}, "values": {"volume_Å3_per_atom": 38.58, "density_g_per_cm3": 3.97, "formation_energy_eV_per_atom": -0.995, "band_gap_eV": 1.67, "least_direct_gap_eV": 1.96, "magnetic_order": "none"}, "measured": ["Measured at 293 K: a = 5.804 Å, b = 14.486 Å and c = 25.418 Å (Rumpf et al., European Journal of Solid State and Inorganic Chemistry 34, 1187, 1997; COD 4030903). The relaxed volume is 15.5% larger. In the measured cell, the relaxed fractional coordinates put every atom within 0.10 Å of its measured place."], "notes_on_the_results": {"notes": ["Relaxed Cs₂CuNbSe₄: space group Fddd, 16 atoms in the primitive cell, 38.58 Å³ per atom, 3.97 g/cm³", "Neighbours: Cs has 8 Se at 3.85 to 4.19 Å. Cu has 4 Se at 2.49 Å and 2 Nb at 2.94 Å [CuSe₄ tetrahedron, angles 105 to 112°]. Nb has 4 Se at 2.44 Å and 2 Cu at 2.94 Å [NbSe₄ tetrahedron]. Se has 1 Nb at 2.44 Å, 1 Cu at 2.49 Å (Nb–Se–Cu 73°) and 4 Cs at 3.85 to 4.19 Å.", "Formation energy: −0.995 eV per atom, from bcc Cs (space group Im-3m), fcc Cu (space group Fm-3m), bcc Nb (space group Im-3m) and trigonal Se (space group P3_121).", "Magnetism: no moments survive from a start with parallel spins.", "Band gap (revPBE): 1.67 eV, indirect, from a point near k = (0.53, 0.08, 0.74) to Γ. The least direct gap is 1.96 eV, at a point near k = (0.47, 0, 0). Here k is in the reciprocal axes of the conventional cell."]}, "run_times": {"this_calculation": ["revPBE single point (16 atoms, 20 k-points, spin-polarised): 16 s on 4 vCPUs (AMD EPYC).", "revPBE relaxation, 2 runs (16 atoms, 20 k-points): 21 s (4 steps) and 28 s (6 steps) on 4 vCPUs (AMD EPYC).", "revPBE relaxation (16 atoms, 80 k-points, 2 steps): 11 s on 16 vCPUs (AMD EPYC).", "revPBE single point with band energies, 3 runs (16 atoms, 20 k-points): from 19 s (bands at 15 k-points) to 27 s (bands at 30 k-points) on 4 vCPUs (AMD EPYC), summing to 70 s.", "Together these used 12 vCPU-minutes."]}}